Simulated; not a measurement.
{"formula": "Cs4Hf3Se14", "space_group": "C2/c", "property": "relaxed structure and formation energy", "method": {"name": "r²SCAN+rVV10", "program": "dft"}, "notes": ["A learned potential took the relaxation's first steps, and DFT finished it. No distortion of lower symmetry was looked for, except any that an order of spins or orbitals brings, so the crystal may be unstable against one.", "The values with spin–orbit coupling rest on a further run, with no atom moved. All the others leave it out.", "The hull is built from a list of measured and predicted phases of these elements, in the same method. Most of those were relaxed by a learned potential and then loosely by DFT, which in a few left the potential's cell as it was.", "In our tests the cohesive energies of 22 transition metals missed by 0.4 eV per atom on average, and a compound carries its elements' errors in proportion.", "A label such as Cs1 counts that element's sites, in the structure's order.", "The formation energy is relative to bcc Cs, hcp Hf and trigonal Se.", "Our list of phases has no other structure of this formula, so none was compared.", "The gap in r²SCAN+rVV10 is typically 20 to 30% too narrow, by our tests."], "structure": {"cell": {"a": 22.547, "b": 8.845, "c": 14.328, "beta": 111.35}, "sites": [["Cs", "8f", 0.0615, 0.249, 0.1536], ["Cs", "8f", 0.2036, 0.322, 0.6098], ["Hf", "4e", 0, 0.7424, 0.25], ["Hf", "8f", 0.1677, 0.2528, 0.9145], ["Se", "8f", 0.0404, 0.3373, 0.6013], ["Se", "8f", 0.0634, 0.0919, 0.922], ["Se", "8f", 0.0804, 0.4816, 0.8692], ["Se", "8f", 0.1018, 0.1452, 0.7179], ["Se", "8f", 0.1472, 0.0501, 0.3962], ["Se", "8f", 0.1759, 0.4834, 0.3362], ["Se", "8f", 0.2184, 0.7177, 0.6041]], "relaxed_in": "r²SCAN+rVV10", "before_relaxation": {"source": "a measured one from the Crystallography Open Database", "space_group": "C2/c", "cell": {"a": 22.758, "b": 8.844, "c": 14.276, "beta": 111.88}, "sites": [["Cs", "8f", 0.0619, 0.2443, 0.1528], ["Cs", "8f", 0.2033, 0.3203, 0.6098], ["Hf", "4e", 0, 0.7383, 0.25], ["Hf", "8f", 0.1678, 0.2523, 0.9148], ["Se", "8f", 0.04, 0.347, 0.6021], ["Se", "8f", 0.0649, 0.0895, 0.9207], ["Se", "8f", 0.082, 0.4833, 0.8704], ["Se", "8f", 0.0999, 0.1534, 0.7138], ["Se", "8f", 0.1476, 0.0497, 0.3966], ["Se", "8f", 0.1754, 0.4829, 0.3358], ["Se", "8f", 0.2193, 0.7159, 0.6049]]}}, "values": {"formation_energy_eV_per_atom": -1.202, "energy_above_hull_meV_per_atom": 0, "cohesive_energy_eV_per_atom": 4.11, "band_gap_eV": 1.89, "gap_is_direct": true, "least_direct_gap_eV": 1.89, "density_g_per_cm3": 5.42, "volume_Å3_per_atom": 31.69, "magnetic_order": "none", "formation_energy_with_spin_orbit_eV_per_atom": -1.2, "band_gap_with_spin_orbit_eV": 1.87, "least_direct_gap_with_spin_orbit_eV": 1.87, "dimensions_of_bonding": 3, "is_polar": false, "nearest_neighbours_Å": {"Se–Se": 2.39, "Hf–Se": 2.55, "Cs–Se": 3.52}, "neighbours": {"Cs1 and Cs2": "10 Se at 3.52 to 4.00 Å [more Se from 4.72 Å]", "Hf1": "8 Se at 2.69 to 2.81 Å", "Hf2": "7 Se at 2.55 to 2.83 Å", "Se1 and Se5": "1 Se at 2.41 to 2.43 Å, 1 Hf at 2.70 to 2.72 Å (Se–Se–Hf 63 to 66°) and 3 Cs at 3.58 to 3.75 Å", "Se2 and Se4": "1 Se at 2.41 to 2.43 Å, 2 Hf at 2.69 to 2.83 Å and 2 Cs at 3.56 to 4.00 Å", "Se3": "1 Se at 2.39 Å, 2 Hf at 2.73 and 2.81 Å and 3 Cs (1 at 3.80, 1 at 3.91 and 1 at 3.96 Å)", "Se6": "1 Se at 2.39 Å, 1 Hf at 2.62 Å (Se–Se–Hf 66°) and 4 Cs at 3.59 to 4.00 Å", "Se7": "2 Hf at 2.55 and 2.70 Å (87° apart) and 3 Cs (1 at 3.52, 1 at 3.86 and 1 at 3.94 Å)"}, "shortest_distances_of_other_pairs_Å": {"Hf–Hf": 3.63}, "lowest_mixture_of_other_formulas": [{"formula": "HfSe3", "space_group": "P2_1/m", "share_of_atoms": 0.381, "formation_energy_eV_per_atom": -1.173, "structure_is_from": "the Materials Project"}, {"formula": "Cs2Se5", "space_group": "P2_12_12_1", "share_of_atoms": 0.333, "formation_energy_eV_per_atom": -0.75, "structure_is_from": "the Materials Project"}, {"formula": "Cs2HfSe3", "space_group": "Cmcm", "share_of_atoms": 0.286, "formation_energy_eV_per_atom": -1.623, "structure_is_by_analogy": true}], "energy_above_that_mixture_meV_per_atom": -41}, "measured": ["Measured at 153 K: a = 22.758 Å, b = 8.844 Å, c = 14.276 Å and β = 111.88° (Huang and Ibers, Inorganic Chemistry, 2001; COD 4319611). The relaxed volume is 0.2% smaller. In the measured cell, the relaxed fractional coordinates put every atom within 0.10 Å of its measured place.", "Measured: volume 31.74 Å³/atom (153 K, diffraction)."], "notes_on_the_results": {"notes": ["Through its 8 Se, Hf1 shares faces with 2 Hf. Through its 7 Se, Hf2 shares a face with 1 Hf, and an edge with 1 Hf. That count leaves out Cs.", "The relaxed crystal is itself among the listed phases, one from the Materials Project, and the Materials Project or the COD lists a sample in its space group.", "No moments survive from a start with parallel spins.", "The band gap is direct, at Γ."], "on_the_method": {"known_error": "On compounds with a large volume per atom in our tests, it missed measured formation enthalpies by 0.06 eV per atom and volumes by 1.7% on average. Its competing phases and elements may have used any of our builds. Put on one zero, their energies agreed within 0.13 meV per atom in nine of ten, but about one magnetic run in fifty ended in another state."}}, "run_times": {"relaxation_and_ground_state": ["The learned potential PET-MAD, first guess at the structure, which DFT may not use (42 atoms): 13 s on 4 vCPUs (Intel Xeon).", "r²SCAN+rVV10 single point, 3 runs (42 atoms): from 13 s (9 k-points, spin-polarised) to 34 s (36 k-points) on 16 vCPUs, summing to 68 s.", "r²SCAN+rVV10 relaxation (42 atoms, 9 k-points, 7 steps): 24 s on 16 vCPUs (AMD EPYC).", "r²SCAN+rVV10 single point with band energies, 2 runs (42 atoms, 12 k-points): 36 s (bands at 16 k-points) and 67 s (bands at 49 k-points) on 16 vCPUs (Intel Xeon).", "r²SCAN+rVV10+SOC single point with band energies (42 atoms, 9 k-points, bands at 9 k-points): 70 s on 16 vCPUs (AMD EPYC).", "Together these used 72 vCPU-minutes."]}}